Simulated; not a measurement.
{"formula": "Y2BiAs", "space_group": "R-3m", "property": "band gap", "method": {"name": "HSE06, without phonons or spin–orbit coupling, but for the values that name the coupling", "program": "dft", "known_error": "In our tests HSE06 closed several narrow gaps, of up to 0.3 eV, and an optical one of 0.75 eV. A zero can also be false where the real crystal has a lower symmetry."}, "values": {"band_gap_eV": 0.0, "band_gap_with_spin_orbit_eV": 0.0}, "structure": {"cell": {"a": 4.248, "c": 21.178}, "sites": [["Y", "6c", 0, 0, 0.2427], ["Bi", "3a", 0, 0, 0], ["As", "3b", 0, 0, 0.5]], "relaxed_in": "r²SCAN+rVV10", "starting_structure": "a calculated one from the Alexandria database"}, "ground_state": {"method": "r²SCAN+rVV10", "program": "dft", "energy_above_hull_meV_per_atom": 30, "band_gap_eV": 0.0, "band_gap_with_spin_orbit_eV": 0.0, "magnetic_order": "none"}, "notes_on_the_results": {"notes": ["When HSE06 is made self-consistent with spin–orbit coupling, there is still no gap.", "The remaining notes are on the crystal's structure and ground state.", "Spin–orbit coupling takes the ground state's density of states at the Fermi level from 0.13 to 0.16 per eV per atom."]}, "run_times": {"this_property": ["HSE06 single point with band energies (4 atoms, 196 k-points, bands at 1 k-point): 14 s on 16 vCPUs (AMD EPYC).", "r²SCAN+SOC single point with band energies (4 atoms, 256 k-points, with a search for the band edges over many further k-points): 7 s on 16 vCPUs (AMD EPYC).", "HSE06+SOC single point with band energies (4 atoms, 196 k-points, bands at 1 k-point): 76 s on 16 vCPUs (AMD EPYC).", "r²SCAN single point, 2 runs (4 atoms): 4 s (108 k-points) and 15 s (2,048 k-points) on 4 vCPUs (AMD EPYC).", "r²SCAN single point with band energies (4 atoms, 500 k-points, bands at 213 k-points): 11 s on 4 vCPUs (AMD EPYC).", "Together these used 28 vCPU-minutes."]}}